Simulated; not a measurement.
{"formula": "AsS", "space_group": "Pbcn", "property": "doping limits", "method": {"name": "r²SCAN+rVV10 supercells of the charged native defects, at one k-point, corrected for their size, and set against HSE06's band edges", "program": "VASP 6.6.1, with our DFT code for the band edges and the permittivity, and pydefect 0.10.1 for the correction", "known_error": "Where two crystals' limits differed by 0.75 eV or more, the one with the lower value had reached the higher measured carrier density in 26 of 26 p-type pairs, mostly against three oxides, and 36 of 47 n-type ones, and in wide gaps the limits can be too hopeful by 0.7 eV or more."}, "notes": ["A limit is the Fermi level at which the first of these native defects costs nothing, and says nothing of whether a dopant dissolves or is shallow."], "caution": "The crystal's structure or ground state is in some doubt; see the notes after the results.", "values": {"host_band_gap_eV": 1.21, "p_type_limit_above_valence_band_eV": -0.42, "n_type_limit_below_conduction_band_eV": 0.18, "growth_for_these_limits": "the only one that competing phases leave"}, "structure": {"cell": {"a": 7.481, "b": 10.343, "c": 18.463}, "sites": [["As", "8d", 0.1215, 0.1419, 0.202], ["As", "8d", 0.1283, 0.3723, 0.7936], ["As", "8d", 0.13, 0.0904, 0.9069], ["As", "8d", 0.1363, 0.393, 0.0338], ["S", "8d", 0.1124, 0.3903, 0.5431], ["S", "8d", 0.1161, 0.0672, 0.666], ["S", "8d", 0.1339, 0.1153, 0.4487], ["S", "8d", 0.1354, 0.4175, 0.3257]], "relaxed_in": "r²SCAN+rVV10", "starting_structure": "a calculated one from the Open Quantum Materials Database"}, "ground_state": {"method": "r²SCAN+rVV10", "program": "our DFT code", "energy_above_hull_meV_per_atom": 24, "magnetic_order": "none"}, "notes_on_the_results": {"notes": ["The limits are from vacancies of As and S; interstitial As and S; the antisites As on S and S on As. Of the sites of As and S, only three each were calculated. Net charges are in brackets, with any spin. The elements' usual charges are no guide here, so each is taken with its electrons paired at growing charges of both signs, up to one that is too great for it, and beyond 4 only as far as its ions' full charges lead. Unpaired electrons are tried where one of those states has a level for them. A listed state needn't be the defect's stable one anywhere in the gap, and at a high charge may include carriers that the host traps beside it. A defect that rebuilds its bonds in a way that wasn't calculated may cost less, which would make a limit too hopeful. The supercell has 128 atoms, and its images lie 12.8 Å apart. There, at one mean-value k-point, away from Γ, VASP relaxed 165 defect structures with PBEsol, and then, with r²SCAN+rVV10, each defect's best at each charge that it held. A relaxation stops, often at its first step in the second functional, once it is predicted to gain under 4 meV more in the first or 8 meV in the second, and that gain is counted. One that runs out of steps may have up to 50 meV left. The size correction (after Kumagai and Oba) uses a static permittivity of 8.9 to 16.7 by axis.", "Aligned by the mean electrostatic potential, HSE06's valence-band top lies 0.18 eV below r²SCAN+rVV10's, and its conduction-band bottom 0.29 eV above r²SCAN+rVV10's, whose gap is 0.74 eV with the supercell's settings. The chemical potentials are bounded by the crystal's competing phases, calculated in our DFT code with r²SCAN+rVV10 at 0 K. Any lower form of its own formula is ignored. These energies put the crystal 13 meV per atom above its competing phases of other formulas, which is within the functional's error, so it is taken as level with them, which narrows the chemical potentials' range or fixes them.", "p-type limit: −0.42 eV, counted from the valence-band top into the gap, and so inside the band. Only with the Fermi level there would interstitial As (3+) cost nothing. This is with chemical potentials, counted from the elements at 0 K, of 0.00 eV for As and −0.30 eV for S, in equilibrium with elemental As and solid As₈S₉ from the Materials Project.", "In that growth, with the Fermi level at the valence-band top, the formation energies, in the order in which the donors would pin it, are 1.27 eV for interstitial As (3+), 0.46 eV for S on As (+), 0.48 eV for the As vacancy (+), 0.71 eV for As on S (+), 1.71 eV for interstitial As (2+, spin 1/2), 2.05 eV for interstitial S (2+) and 1.52 eV for interstitial As (+). Where a defect costs more at a greater charge, by these energies it never takes that charge with the Fermi level in the gap. Interstitial As (3+) has 2 S at 2.25 Å and 2 As at 2.53 Å, and 4 As atoms have moved 0.8 to 0.9 Å away from it.", "n-type limit: 0.18 eV, counted from the conduction-band bottom into the gap. With the Fermi level there, As on S (−) costs nothing. By HSE06's edges that is too near the edge to tell whether n-type doping is hindered. This is in the same growth.", "In that growth, with the Fermi level at the conduction-band bottom, the formation energies, in the order in which the acceptors would pin it, are −0.18 eV for As on S (−), 0.22 eV for the As vacancy (3−), 0.45 eV for As on S (3−), 0.48 eV for As on S (2−, spin 1/2), 0.83 eV for S on As (3−), 1.74 eV for S on As (5−), 0.35 eV for S on As (−), 1.40 eV for the S vacancy (4−), 0.85 eV for the S vacancy (2−), 1.10 eV for the As vacancy (2−, spin 1/2), 2.46 eV for interstitial S (4−), 2.25 eV for interstitial As (3−), 2.21 eV for interstitial S (2−), 1.21 eV for the As vacancy (−), 1.39 eV for interstitial As (−) and 2.16 eV for interstitial S (−, spin 1/2). Where a defect costs more at a greater charge, by these energies it never takes that charge with the Fermi level in the gap. For the As vacancy (5−), a lower form of the S vacancy (4−), a lower form of interstitial S (4−) and S on As (7−) there is only a rough estimate from PBEsol, by which each would pin the Fermi level later. As on S (−) has 3 As at 2.43 to 2.58 Å, where S had 2 As at 2.26 to 2.29 Å.", "The As vacancy (3+), the As vacancy (2+), the S vacancy (2+), the S vacancy (+), interstitial As (5+), interstitial As (4+), interstitial S (4+), interstitial S (+), interstitial S (3+), As on S (3+), As on S (2+), S on As (3+) and S on As (2+) are left out, since each doesn't hold that charge here, and takes electrons from the valence band or from distant atoms. S on As (2−) is left out, since it doesn't hold that charge here, and gives electrons to the conduction band or to distant atoms. Whether a defect holds a charge was tested only in PBEsol or r²SCAN, so a state that is left out might be held with the Fermi level between r²SCAN's band edge and HSE06's. Both limits lie beyond r²SCAN's own band edges, so such a state could pin the Fermi level sooner.", "The remaining notes are on the crystal's structure and ground state.", "The crystal lies 24 meV per atom above another structure of this formula, a measured one (COD 4102905) in space group P2_1/c, made of separate As₄S₄ molecules.", "At its size, the gap in r²SCAN+rVV10 is typically 20 to 40% too narrow, by our tests, and can be under half the real one."]}, "run_times": {"this_property": ["Our DFT code, r²SCAN single point, 2 runs (64 atoms): 16 s (8 k-points) and 33 s (30 k-points) on 16 vCPUs (AMD EPYC).", "Our DFT code, r²SCAN single point with band energies, 5 runs (64 atoms): from 25 s (24 k-points, bands at 4 k-points) to 57 s (24 k-points, bands at 36 k-points) on 16 vCPUs (AMD EPYC), summing to 2.8 min.", "Our DFT code, HSE06 single point with band energies (64 atoms, 4 k-points, bands at 1 k-point): 9.2 min on 32 vCPUs (AMD EPYC).", "Our DFT code, r²SCAN DFPT Γ-point phonons, permittivity and Born charges with their ground state (64 atoms, 30 k-points, further k-points of its own for the field's response): 17 min on 16 vCPUs (AMD EPYC).", "pydefect, finite-size charge corrections, 188 runs: 2 to 6 s each on 4 vCPUs (AMD EPYC), summing to 8.7 min.", "Its runs, timed or not, include those on the perfect crystal, and any on an element, but not those behind its hull of competing phases."]}}